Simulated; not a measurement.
{"formula": "AgAl3", "space_group": "P-1", "property": "orbital make-up of the electronic states", "method": {"name": "r²SCAN, with Löwdin's projections of the states", "program": "our DFT code", "known_error": "In our tests on 61 crystals, our DFT code and VASP agreed within 0.05 eV on a centre and 1 point on a share nine times in ten, but another choice of orbitals often changes a share by 10 to 60% of itself, and typically moves a centre by 0.1 eV, or by 0.3 for an early metal's d and 0.7 for a metal's p."}, "notes": ["Our DFT code projects the states on free atoms' orbitals, made orthogonal by Löwdin's method, and our own script averages over energy, so counts and shares are approximate.", "A shell's centre is the mean energy of the middle 80% of its filled states, over all its element's atoms, and its marks are the means around their 10% and 90% points. Its count includes its share of the bonds, so a formally empty shell has one too.", "Energies are from the Fermi level, and states are counted down to −12 eV, or −17 for Al 3p. A shell may have gaps between its marks, so its centre is a mean and needn't be a level. Weight in a distant band can pull a mark far out, and the centre too.", "Densities of states are of both spins, and are converged to about 5%, except beside narrow peaks and in dips. Those at the Fermi level are averaged over about 0.1 eV, so beside a steep edge they take in its tail.", "The rest of the states lies in shells that aren't named, such as most elements' outer s, or in no orbital, as between the atoms. Most metals' empty p shells aren't projected on, so their neighbours' counts and shares take in part of that weight."], "structure": {"cell": {"a": 4.837, "b": 4.974, "c": 6.436, "alpha": 104.67, "beta": 104.41, "gamma": 109.92}, "sites": [["Ag", "2i", 0.0673, 0.3169, 0.135], ["Al", "2i", 0.1895, 0.9393, 0.3789], ["Al", "2i", 0.314, 0.564, 0.6283], ["Al", "2i", 0.4368, 0.1867, 0.8731]], "relaxed_in": "r²SCAN", "starting_structure": "a calculated one from the Alexandria database"}, "values": {"filled_shells": {"Ag 4d": {"electrons_per_atom": 9.7, "centre_eV": -6.02, "lower_mark_eV": -7.0, "upper_mark_eV": -4.5}, "Al 3p": {"electrons_per_atom": 2.2, "centre_eV": -4.47, "lower_mark_eV": -8.7, "upper_mark_eV": -0.9}}, "states_at_the_fermi_level_per_eV_per_atom": 0.32, "mean_states_per_eV_per_atom_in_ranges_from_the_fermi_level": {"−1.5 to 0 eV": 0.31, "−0.3 to 0 eV": 0.33, "0 to 0.3 eV": 0.35, "0 to 1.5 eV": 0.36}, "shares_at_the_fermi_level_percent": {"Al 3p": 58, "Ag 4d": 6, "the rest": 36}, "states_at_the_fermi_level_per_eV_per_atom_of_its_element": {"Ag 4d": 0.079, "Al 3p": 0.25}}, "ground_state": {"method": "r²SCAN", "program": "our DFT code", "energy_above_hull_meV_per_atom": 51, "magnetic_order": "none"}, "notes_on_the_results": {"notes": ["Within 1.5 eV of the Fermi level the density of states, per eV and atom and averaged over about 0.1 eV, is highest (0.39) at the upper end of that range. Within 1.5 eV of the Fermi level it is lowest (0.28) at −1.05 eV.", "The remaining notes are on the crystal's structure and ground state.", "The crystal's structure is within 0.1 Å of space group C2/c.", "Another structure of this formula, one from Alexandria in space group Pmmn, lies 45 meV per atom below the crystal."]}, "run_times": {"this_property": ["Our DFT code, r²SCAN single point with density of states (8 atoms, 432 k-points, 2,880-point k-mesh for the density of states): 36 s on 16 vCPUs (Intel Xeon)."]}}